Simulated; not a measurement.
{"film": "amorphous In–Zn oxide (In:Zn = 2:1)", "defect": "one added H", "method": "Plane-wave PAW DFT in VASP 6.6.1, with the potentials In_d, Ga_d_GW, Zn, O and H, at 450 eV, in a periodic amorphous cell of about 72 metal atoms, made self-consistent at the one k-point (¼, ¼, ¼). Each run begins with a rough one in PBEsol, which in a charged cell gives a BRMIX warning, as it starts from neutral atoms. Every run is a single point at a structure that r²SCAN relaxed in our DFT code, in a cell that a learned potential had quenched. A defect's structure is a minimum from a search about one site. It needn't be the lowest there, nor its charge the stable one. The cell has one defect for about 100 O, and a uniform background cancels any charge. Its O are matched to the perfect film's by the least movement, which also names any vacant site, and a distance from the defect is from the nearest of that site and its H. r²SCAN and LAK are meta-GGAs, and HSE06 is a screened hybrid. A shift is a core electron's binding energy, as XPS sees it, less its element's mean in the perfect cell. An initial-state shift has no hole, and is that of the depth of r²SCAN's 1s level, for the metals too. A shift with the hole comes from the cost in total energy of taking an electron from one atom's O 1s, In 3d, Ga 2p or Zn 2p shell and out of the cell, while the valence electrons relax, without spin, and the atoms and the other core electrons are held. That cost less the 1s level's depth is set against its mean over eight O, or two atoms of that metal, drawn at random from the perfect cell, and the difference is added to the initial-state shift. A defect's cell is aligned with the perfect one on the levels of the half of the atoms that lie furthest from the defect. The atoms described are any hydroxyl's O, the nearest metal to any H on metal and, where electrons are trapped, the nearby metal or pair of metals whose spheres gain most s electrons in r²SCAN. Beside an H, those must also match the metals that hold the electrons in our DFT code. If that leaves no O or no metal, the most changed one is added, which is that within 4 Å whose 1s level the defect moves most, up or down. In, Ga and Zn count as bonded to O within 2.65, 2.35 and 2.5 Å, and to H within 2.45, 2.2 and 2.25, and H to O within 1.3.", "film's_making": "The film is modelled by 8 cubic, periodic and stoichiometric cells of 168 atoms, with no surface and no hydrogen of their own. A learned potential cooled each from a melt, at 30 K/ps from 1,900 to 700 K, at no pressure. Most compositions were cooled more slowly, but those like this one then tend to crystallise. r²SCAN relaxed the cells to zero pressure, though a cube keeps a shear stress of about 1 GPa, and aged them: it put a vacancy (neutral, and +2) or a proton at each O, or a hydride beside each metal atom, relaxed, undid that and relaxed again, and kept any form that was over 0.04 eV lower with no O–O or metal–metal bond. A wider search can still find lower ones. A sputtered or ALD film isn't made so, and its structure may differ.", "known_errors": "An initial-state shift can have the wrong sign beside a defect: in our first 450 or so defects, r²SCAN's hole added 0.4 to 1.0 eV at a hydroxyl, and took 0.3 to 1.0 eV from a metal with trapped electrons, 0.2 ± 0.1 from a hydride's metal and 0.1 ± 0.2 from an O beside a vacancy. Beside a charged defect that was alone, with no free carriers, the shifts would be roughly 0.2 eV higher for each positive charge and lower for each negative one, which can be 100% of them, and that isn't added. The few drawn atoms leave the zero of the shifts with a hole unsure by about 0.04 eV, or 8% of a shift of 0.5 eV. In five defects' cells, a cutoff of 600 eV or four k-points moved r²SCAN's shifts by at most 0.01 eV, or 2% of their mean size. Between gases, such shifts were within about 5% of those of PySCF with all electrons, though each metal had only two or three gases. No larger cell was tried, and no second code has repeated a film.", "lab_check": "Against hydroxyls' measured O 1s shifts in eight crystalline hydroxides and oxyhydroxides, r²SCAN's were 14% (0.16 eV) off on average, mostly too small, which passes our bar of 25%. LAK's and HSE06's were 12% off. In amorphous InGaZnO₄, ZnGa₂O₄ and ZnAl₂O₄, seven separations of O 1s from a metal's line, less the same in that metal's own oxide, were 92% (0.23 eV) off in r²SCAN, which misses that bar, though the sources themselves scatter by 0.1 to 0.3 eV. The shifts of metal–metal bonds in GaSe and InSe had the right sign and were 33% too small, but are too few for a test. No shift at a vacancy or a hydride was checked.", "series": "XPS shifts: added H atoms in amorphous In–Zn oxide (In:Zn = 2:1)", "cell": {"name": "cell 5, site 141", "atoms_with_no_defect": "In48 Zn24 O96", "side_Å": 12.98, "film's_density_g/cm³": 6.48}, "charge": "+1", "hydrogen_is": "a hydroxyl", "atoms_within_4_Å_of_the_defect_or_described_below,_by_their_numbers_in_this_cell,_xyz_in_Å": "H 168: 0.00 0.00 0.00; O 145: -0.66 0.73 -0.06; O 141: 1.01 -1.41 0.18; Zn 67: 0.51 -1.44 -1.78; In 30: -2.22 -0.08 1.33; O 136: -0.48 0.29 2.54; O 164: -0.71 -0.10 -2.56; In 42: -0.19 2.29 1.39; In 45: 1.81 -0.23 2.00; In 44: -0.53 1.92 -1.93; O 146: 1.91 1.70 1.26; O 105: -1.98 -2.18 1.19; In 13: -0.01 -2.78 1.61; O 84: -0.72 -2.94 -1.48; O 72: -0.20 3.43 -0.45; O 159: -3.47 0.04 -0.40; Zn 54: 2.55 -2.61 -0.36; O 85: -2.40 2.63 1.27; In 5: -2.86 -0.10 -2.56; O 78: 1.14 -1.94 3.14; O 128: -2.63 2.04 -2.00; O 79: 1.32 2.71 -2.56", "about_this_form": ["This form is a minimum in r²SCAN, but not in HSE06. Relaxing it in HSE06 in our DFT code led to another structure, with a move of 0.8 Å. All values here, HSE06's included, are at r²SCAN's structure."], "atoms": [{"line": "O 1s of atom 145", "is": "a hydroxyl's O", "neighbours_(and_how_many_O_each_metal_has)": "In at 2.19 Å (6 O), In at 2.23 Å (5 O), In at 2.23 Å (5 O); H at 0.986 Å", "from_the_defect_Å": 0.99, "in_the_perfect_film": "Zn at 2.04 Å (4 O), In at 2.14 Å (6 O), In at 2.15 Å (5 O), In at 2.17 Å (5 O)", "moved_from_there_Å": 0.1, "initial-state_shift_in_r²SCAN_eV": 0.58, "of_which_the_change_from_the_perfect_film_eV": 0.97, "shift_with_the_hole_eV": {"r²SCAN": 1.42, "LAK": 1.56, "HSE06": 1.43}}, {"line": "Zn 2p of atom 67", "is": "the most changed metal within 4 Å", "neighbours": "O at 1.96, 1.97, 2.01 and 2.02 Å; nearest metal Zn at 2.75 Å", "from_the_defect_Å": 2.35, "in_the_perfect_film": "O at 1.89, 1.93, 2.01 and 2.04 Å; nearest metal Zn at 3.07 Å", "moved_from_there_Å": 1.06, "initial-state_shift_in_r²SCAN_eV": 0.46, "of_which_the_change_from_the_perfect_film_eV": 0.31, "shift_with_the_hole_eV": {"r²SCAN": 0.38, "LAK": 0.36, "HSE06": 0.42}}], "other_atoms_within_4_Å": {"columns": "the atom (and its neighbours), its distance from the defect in Å, its initial-state shift in r²SCAN, and the change in that from the perfect film, in eV", "rows": ["O 141 (In2Zn2) 1.74 0.36 0.16", "In 30 (5 O) 2.59 0.22 0.30", "O 136 (In4) 2.60 -0.19 0.05", "O 164 (In3Zn) 2.66 0.14 -0.03", "In 42 (6 O) 2.68 -0.18 0.10", "In 45 (6 O, was 5 O) 2.70 0.07 0.01", "In 44 (5 O) 2.78 0.23 0.21", "O 146 (In2Zn) 2.85 -0.27 -0.05", "O 105 (In3) 3.18 0.22 0.01", "In 13 (5 O) 3.22 0.34 0.11", "O 84 (In2Zn2) 3.37 0.08 0.09", "O 72 (In3Zn) 3.46 -0.10 0.17", "O 159 (In2Zn2) 3.50 0.34 0.04", "Zn 54 (4 O) 3.67 0.21 0.19", "O 85 (InZn2) 3.78 -0.13 0.17", "In 5 (6 O) 3.84 0.25 0.06", "O 78 (In3Zn) 3.86 0.37 0.02", "O 128 (In3Zn) 3.88 0.33 0.00", "O 79 (In3Zn) 3.95 0.38 0.14"]}, "initial-state_shifts_in_r²SCAN_of_the_cell's_95_O_other_than_a_hydroxyl's": {"mean_change_from_the_perfect_film_of_the_12_within_4_Å_eV": 0.06, "greatest_eV": {"here": 0.65, "at_the_same_sites_in_the_perfect_film": 0.73}, "number_over_+0.8_eV": {"here": 0, "at_the_same_sites_in_the_perfect_film": 0}}, "rough_addition_to_the_shifts_beside_the_defect_if_it_were_alone,_with_no_background_or_free_carriers,_as_a_point_charge_in_the_film's_calculated_static_permittivity_eV": 0.18, "mean_seconds_for_one_hole_on_16_vCPUs,_with_the_last_two_starting_from_r²SCAN's_orbitals": {"the start in PBEsol": 226, "r²SCAN": 538, "LAK": 546, "HSE06": 2427}, "run_times": ["r²SCAN ground state, with core levels and field gradients, in VASP, 2 runs (168 to 169 atoms): 722 to 785 s each on 16 vCPUs (AMD EPYC).", "single points with a core hole in r²SCAN, then LAK, then HSE06, in VASP, 2 runs (169 atoms): 3,453 to 4,024 s each on 16 vCPUs (AMD EPYC).", "LAK ground state, with core levels and field gradients, in VASP (169 atoms): 869 s on 16 vCPUs (AMD EPYC).", "HSE06 ground state, with core levels and field gradients, in VASP (169 atoms): 1,960 s on 16 vCPUs (AMD EPYC)."]}